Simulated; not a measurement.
{"formula": "Rb2Pb2Si2O7", "space_group": "P-3m1", "property": "Bader charges", "method": {"name": "r²SCAN, with Bader's analysis of the density", "program": "our DFT code", "known_error": "In our tests on over 100 crystals, our DFT code's and VASP's mean charges of an element differed by 0.01 e in the median, and by about 0.3 e at most, in perchlorates, where our DFT code's match a calculation with all the electrons."}, "notes": ["Sites are numbered by element in the order of the structure's list, and are given only where an element's atoms differ by 0.05 e or more.", "A Bader charge is not an oxidation state: in a salt it's usually smaller, and in an alloy it also counts how the atoms share the space.", "Our own script averages the atoms' charges, and gives any maximum of the density on a bond between two like atoms of a non-metal or metalloid to those atoms.", "The values leave out spin–orbit coupling.", "The remaining notes are on the crystal's structure and ground state.", "The gap in r²SCAN is typically 20 to 30% too narrow, by our tests."], "values": {"mean_charges_e": {"Rb": 0.87, "Pb": 1.27, "Si": 3.31, "O": -1.56}, "charges_of_unlike_sites_e": {"O1": -1.73, "O2": -1.53}, "mean_basin_volumes_Å3": {"Rb": 24.3, "Pb": 25.9, "Si": 2.9, "O": 16.8}}, "structure": {"cell": {"a": 5.717, "c": 7.907}, "sites": [["Rb", "2d", "1/3", "2/3", 0.4127], ["Pb", "2d", "1/3", "2/3", 0.8923], ["Si", "2c", 0, 0, 0.2097], ["O", "1a", 0, 0, 0], ["O", "6i", 0.1559, 0.8441, 0.7256]], "relaxed_in": "r²SCAN", "starting_structure": "a calculated one, made by putting other elements into a structure from the Materials Project or the Crystallography Open Database and relaxing it with the learned potential PET-OMat"}, "ground_state": {"method": "r²SCAN", "program": "our DFT code", "energy_above_hull_meV_per_atom": 0, "magnetic_order": "none"}, "run_times": {"this_property": ["Our DFT code, r²SCAN single point with Bader charges (13 atoms, 240 k-points): 10 s on 4 vCPUs (AMD EPYC)."]}}